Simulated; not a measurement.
{"formula": "Ru2Si3", "space_group": "Pbcn", "property": "point defect", "of": {"defect": "In on Si's site", "site": ["Si", "8d", 0.1328, 0.3972, 0.3964]}, "method": {"name": "HSE06 supercell at one k-point, with the atoms relaxed from where r²SCAN left them after a search in PBEsol, and corrected for its size, with r²SCAN's changes of energy in a larger supercell of 160 atoms", "program": "VASP 6.6.1, with our DFT code for the band gap and the permittivities, and pydefect 0.10.1 for the correction", "known_error": "Only two deep acceptors' levels were checked, which were 0.06 and 0.13 eV deeper than measured; those tests had no larger supercell and no relaxation in the hybrid."}, "notes": ["This method can miss carriers that trap themselves on low-spin Co in its oxides, so it may miss one on Ru here, and a shallow level may in truth be deep.", "Only the nearest neighbours are listed, so longer bonds may be left out. An element's sites are numbered in the order in which the structure lists them.", "A shallow level's depth isn't the hybrid's own, since the model takes its mass and permittivity from the study in r²SCAN.", "The remaining notes are on the crystal's structure and ground state.", "In an intermetallic compound, boride, carbide or silicide of a transition metal, the gap in r²SCAN can be too wide as well as too narrow."], "caution": "Some of these results are doubtful; see the notes after them.", "structure": {"cell": {"a": 11.084, "b": 8.946, "c": 5.536}, "sites": [["Ru", "4c", 0, 0.0399, 0.25], ["Ru", "4c", 0, 0.5761, 0.25], ["Ru", "8d", 0.2456, 0.1877, 0.2372], ["Si", "8d", 0.0739, 0.2062, 0.9428], ["Si", "8d", 0.1328, 0.3972, 0.3964], ["Si", "8d", 0.1792, 0.0631, 0.5869]], "relaxed_in": "r²SCAN", "starting_structure": "a calculated one from the Materials Project"}, "values": {"host_band_gap_eV": 1.09, "stable_charges": [0, -1], "transition_levels": [{"charges": "0/-1", "above_valence_band_eV": 0.0, "below_conduction_band_eV": 1.09, "kind": "shallow acceptor"}]}, "ground_state": {"method": "r²SCAN", "program": "our DFT code", "energy_above_hull_meV_per_atom": 0, "magnetic_order": "none"}, "notes_on_the_results": {"notes": ["Charges from +1 to −1 were calculated, in a supercell of 80 atoms whose images lie 10.5 Å apart. There, at one mean-value k-point, away from Γ, VASP relaxed 38 defect structures with PBEsol, and then, with r²SCAN, the best at each charge that the defect held. A relaxation stops, often at its first step in the second functional, once it is predicted to gain under 4 meV more in the first or 8 meV in the second, and that gain is counted. One that runs out of steps may have up to 50 meV left. The size correction (after Kumagai and Oba) uses a static permittivity of 45 to 81 by axis. Each of three sites of Si had its own search through the charges. The numbers here are for the site Si2, on which the defect costs least in r²SCAN, to within 0.05 eV, at a charge of −1.", "VASP then relaxed the perfect cell and two of the defect's structures in HSE06, on the same lattice. The perfect cell's atoms moved by up to 0.02 Å, which gained 0.05 eV, and the defect's structures were given the same moves beforehand. The valence-band top is the perfect cell's highest level, moved by r²SCAN's step from its k-point to the true top, and the gap of 1.1 eV is HSE06's by our DFT code.", "With r²SCAN, VASP also relaxed the states that are stable or nearly so in a larger supercell, of 160 atoms whose images lie 14.2 Å apart, and corrected them likewise. That changed their energies by +0.01 eV at −1. HSE06 wasn't run in that cell, and its energies at those charges are given the same changes.", "As the Fermi level rises through the gap, the defect's charge goes from 0 to −1. (0/−1) is shallow: no deeper state of its hole was found, and a hydrogen-like model with a calculated band mass of 0.3 free-electron masses binds it by under 0.01 eV. No positive state was found to be stable in the gap.", "Counting from the valence-band top, the study from r²SCAN's energies, in the same gap, has (0/−1) shallow, under 0.01 eV from the valence-band top by a hydrogen-like model.", "At a charge of −1, it has 4 Ru at 2.47 to 2.66 Å and 4 Si at 2.82 to 3.00 Å, where Si had 4 Ru at 2.32 to 2.45 Å and 4 Si at 2.74 to 3.09 Å.", "In HSE06 some of the charge is in a band at a charge of 0, so that state is left out.", "The defect's own relaxation in HSE06 gained 0.01 eV at −1.", "The levels on the other sites are only for information, and are from r²SCAN's energies in the first supercell, counted from HSE06's valence-band top. On Si1 it costs 0.34 eV more in mid-gap, and has (0/−1) shallow, under 0.01 eV from the valence-band top by a hydrogen-like model. On Si3 it costs 0.40 eV more in mid-gap, and has (0/−1) shallow, under 0.01 eV from the valence-band top by a hydrogen-like model.", "These further numbers aren't settled. A state at a charge of 0 isn't counted, since some of the charge is in a band. If it is counted, then by HSE06's own states, at 0 and −1, (0/−1) lies 0.21 eV inside the valence band. The energy of so spread a hole depends on the cell. At its one k-point, the perfect crystal's highest filled level lies 0.44 eV below the valence-band top, and the hole gains up to 0.12 eV by exchange with itself.", "The remaining notes are on the crystal's structure and ground state.", "Learned potentials relaxed some other structures of this formula and put them higher, and DFT didn't calculate them, so one may still be lower."]}, "run_times": {"this_property": ["Our DFT code, r²SCAN single point (40 atoms, 16 k-points): 28 s on 4 vCPUs (AMD EPYC).", "Our DFT code, HSE06 single point with band energies (40 atoms, 45 k-points, bands at 4 k-points): 5.8 min on 32 vCPUs (AMD EPYC).", "Our DFT code, r²SCAN single point with band energies (40 atoms, 32 k-points, bands at 4 k-points): 14 s on 16 vCPUs (AMD EPYC).", "Our DFT code, r²SCAN DFPT Γ-point phonons, permittivity and Born charges with their ground state (40 atoms, 90 k-points, further k-points of its own for the field's response): 9.1 min on 16 vCPUs (AMD EPYC).", "pydefect, finite-size charge corrections, 38 runs: 2 to 3 s each on 4 vCPUs, summing to 86 s.", "Its runs, timed or not, include those on the perfect crystal, and the semilocal search for the defect's structures."]}}